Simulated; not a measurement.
{"formula": "MnSiB", "space_group": "P2_1/m", "property": "magnetic moments under pressure", "method": {"name": "r²SCAN, from cells of slightly less and more volume with the shape and atoms relaxed, at 0 K", "program": "dft", "known_error": "In our tests of r²SCAN on three strongly magnetic metals, the net moment's fall with pressure was within 12% of the measured one in two of them, but three times too small in YFe₂, and in 29 crystals whose d ln m/d ln V was 1 or more, another meta-GGA found no magnetic order in half, and typically differed by a factor of two in the rest."}, "caution": "The crystal's structure or ground state is in some doubt; see the notes after the results.", "structure": {"cell": {"a": 4.028, "b": 2.861, "c": 5.205, "beta": 100.77}, "sites": [["Mn", "2e", 0.1711, 0.25, 0.1847], ["Si", "2e", 0.7382, 0.25, 0.4508], ["B", "2e", 0.6345, 0.25, 0.0437]], "relaxed_in": "r²SCAN", "starting_structure": "a calculated one from the Alexandria database"}, "values": {"log_moment_slope_with_log_volume": 12.8, "hydrostatic_bulk_modulus_GPa": 210}, "ground_state": {"method": "r²SCAN", "program": "dft", "energy_above_hull_meV_per_atom": 93, "magnetic_order": "antiferromagnetic", "kind_of_order_is_decided_in_this_method": false}, "notes_on_the_results": {"notes": ["With 2% less and more volume (steps of 0.02 in ln V), and the shape and atoms relaxed, in the same magnetic order, the pressure changes by +4.43 and −3.96 GPa, which is a bulk modulus of 210 GPa. Each 1% of volume changes a by 0.29%, b by 0.38% and c by 0.32%, and the angles too.", "The integral of the spin density's size, which is 0.24 μB per atom, changes by −26.51% when squeezed and by +24.79% when stretched, so d ln m/d ln V is 12.83.", "The remaining notes are on the crystal's structure and ground state.", "The magnetic order is undecided, since the lowest states are too close to rank with confidence. DFT often gives a metal weak moments that the real one lacks, so this one's may not be real."]}, "run_times": {"this_property": ["r²SCAN relaxation in a fixed cell, 8 runs (6 atoms, 1,440 k-points, spin-polarised): from 20 s (1 step) to 42 s (4 steps) on 16 vCPUs (AMD EPYC), summing to 4.6 min."]}}